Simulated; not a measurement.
{"formula": "Zn3As2", "space_group": "P4_2/nmc", "property": "the gap and the moments in a hybrid functional", "method": {"name": "a hybrid functional, starting from the crystal as relaxed in r²SCAN", "program": "dft", "settings": {"hybrid": "r2SCAN0"}, "run_in": "r²SCAN0", "as_run": ["The DFT code calculated the crystal as relaxed in r²SCAN, with no atom moved, in r²SCAN0, which has 25% exact exchange at every range, with the rest of exchange and correlation from r²SCAN."], "in_general": "Bands and any moments are made self-consistent in the hybrid from the ground state's magnetic order, with atoms held and without spin–orbit coupling. The less a crystal screens, the more exact exchange it needs. In our tests against 125 nonmagnetic solids' measured gaps, HSE06 was mostly nearer where PBE0 gave under 5 eV, which averaged 0.5 too wide. PBE0 was nearer above. Beyond 6.5 eV both fell short. The DFT code gives the levels and the moments, and our own scripts find the band edges among them."}, "notes": ["The DFT code calculated the crystal as relaxed in r²SCAN, with no atom moved, in r²SCAN0, which has 25% exact exchange at every range, with the rest of exchange and correlation from r²SCAN."], "structure": {"origin_choice": 2, "cell": {"a": 8.316, "c": 11.736}, "sites": [["Zn", "8g", 0.25, 0.0302, 0.136], ["Zn", "8g", 0.25, 0.5029, 0.3951], ["Zn", "8g", 0.25, 0.5285, 0.8607], ["As", "4c", 0.75, 0.25, 0.0022], ["As", "4d", 0.25, 0.25, 0.4962], ["As", "8f", 0.002, 0.998, 0.25]], "relaxed_in": "r²SCAN", "starting_structure": "a calculated one from the Materials Project"}, "values": {"band_gap_by_r²SCAN0_in_eV": 1.48}, "notes_on_the_results": {"notes": ["Band gap (r²SCAN0): 1.48 eV, direct, at Γ. r²SCAN's own gap is 0.22 eV, and direct."]}, "run_times": {"this_calculation": ["r²SCAN0 single point (40 atoms, 8 k-points): 82 s on 32 vCPUs (AMD EPYC).", "r²SCAN0 single point with band energies (40 atoms, 8 k-points, bands at 3 k-points): 7.7 min on 32 vCPUs (Intel Xeon).", "Together these used 4.8 vCPU-hours."]}}